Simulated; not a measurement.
{"fragment": "Al(Me-amd)(C2H5)", "formula": "AlC6H14N2", "abbreviations": {"Me-amd": "N,N'-dimethylacetamidinate, C4H9N2"}, "face": "NiAl(100)", "about": "Part of a network of reactions for the thermal atomic layer deposition of NiAl on itself. The slab was cut from the crystal at rev-vdW-DF2's lattice (a = 2.881 Å), and is 8.6 Å thick, with its lowest 57% of atoms held and Al outermost. In rev-vdW-DF2 its surface energy is 26% above that of the lowest face that was tried, (110), at chemical potentials midway between those of the film's equilibria with its two neighbouring solids. In rev-vdW-DF2's tests of this slab with Cl, CO and an adatom, a finer k-mesh than the energies' moved an energy of adsorption by up to 0.02 eV (1.4%), a wider cell (where the site was the same) by 0.007 eV (0.4%), and more held layers by 0.03 eV (1.9%), where the percentages are of those energies' mean size.", "method": "Plane-wave PAW DFT. rev-vdW-DF2 made the structures and vibrations, from starts that learned potentials proposed, and r²SCAN+rVV10, optB88-vdW and RPBE are single points on those structures. optB88-vdW is close kin to rev-vdW-DF2, so their agreement shows little, and RPBE has no dispersion, so it binds large fragments too weakly. A star marks what is adsorbed. Each fragment is alone in its cell on a clean face, where a film that grows is crowded and rough. Energies are electronic, with no zero-point energy unless they say so. The slab is Al48Ni36, with its lowest 48 atoms held, in a cell of 1.00 nm² by 27.5 Å, with a dipole correction. Its k-mesh is 2×2 shifted for structures and 3×3 shifted for energies, which are extrapolated from a Gaussian smearing of 0.2 eV. Each energy had a search for lower electronic states. rev-vdW-DF2's also tested for a magnet, and the other methods have spin only where it found one. Free molecules and solids were relaxed in rev-vdW-DF2 too, in cells and meshes of their own, and each method has one cutoff for them and the slab. Atoms count as bonded within 1.22 times the sum of their covalent radii plus 0.1 Å, and hollows of different stacking aren't told apart. Wavenumbers are with the slab held still, so by the reduced mass the stretch of a bond to one of its atoms is too low, by up to about half where that atom is much the lighter.", "search": "The learned potential PET-MAD relaxed 112 starts, which were made by docking it at random sites. It then tried 96 changes to the lowest. Another learned potential relaxed 144 more starts. DFT relaxed 6 of the proposed structures. Its state came from none of those searches' starts, but from a second search or a saddle's descent.", "known_errors": ["Against 9 binding energies of H, O and small molecules on Ru, Rh and Ir, derived from measurements, the mean absolute error was 0.33 eV (29% of the mean size) in rev-vdW-DF2, 0.49 (43%) in r²SCAN+rVV10, 0.33 (29%) in optB88-vdW and 0.29 (25%) in RPBE. In rev-vdW-DF2, all of them were too strong. RPBE's error is mostly that of NH₃ and two alkanes, which it binds too weakly or not at all. In rev-vdW-DF2, 7 differences between them of over 0.2 eV (0.61 on average) were 25% off, and 100% had the right sign. So rev-vdW-DF2 missed our pass mark (0.2 eV and 25%, with differences under 50% off and 85% right in sign). Trends between faces are barely tested. No measured case had a halogen, a precursor or a large ligand, or was on Mo or a compound.", "In all 26 whole reactions that were checked against tabulated enthalpies (of metal halides, carbonyls and RuO₄), all four methods put the way from the gaseous precursor to the film too far uphill, by a mean 1.6 to 1.9 eV a molecule (47% to 57% of the mean size). Their spread doesn't show this error, and how it's shared among the steps is unknown.", "A random 75 early fragments were searched again, about three times as hard and from another seed. In rev-vdW-DF2 that found a state over 0.1 eV lower (3% of a mean formation energy) in 6 of them, by at most 0.8 eV. The larger ones among them had had about 50 to 65 starts on PET-MAD, where later ones have 112."], "first_starts_that_became_something_else_on_PET-MAD": {"Al(Me-amd)* + C2H5*": 5, "Al(CH3CNCH3)(C2H5)(CH3N)*": 3}, "formation_energy_eV": {"reaction": "Al(solid) + 6 CH4(g) + 2 NH3(g) → Al(Me-amd)(C2H5)* + 8 H2(g)", "rev-vdW-DF2": 1.88, "r²SCAN+rVV10": 2.45, "optB88-vdW": 1.51, "RPBE": 4.7, "range": "3.19 eV, 121% of their mean size (0.94 eV without RPBE)", "signs": "agree"}, "in_rev-vdW-DF2": {"bonded": "Al to 3 Al; N to 1 Al; C to 1 Al; N to 2 Al", "bonds_to_the_slab_Å": {"Al1–Al(s)": [2.59, 2.68, 3.03], "N13–Al(s)": [1.98], "C14–Al(s)": [2.12], "N19–Al(s)": [2.0, 2.07]}, "own_bonds_Å": {"Al1–C2": 1.99, "C2–C5": 1.54, "Al1–N13": 2.02, "C9–N13": 1.49, "N13–C14": 1.51, "C14–C15": 1.53, "C14–N19": 1.54, "N19–C20": 1.49}, "bader_charge_e": "not given, as its basins were doubtful", "work_function_eV": {"clean": 4.22, "with_it": 3.75}, "largest_move_of_a_slab_atom_Å": 0.24, "poses_and_their_eV_above_it_on_the_structures_mesh": [["Al to 3 Al; N to 1 Al; C to 1 Al; N to 2 Al", 0.0], ["Al to 3 Al; N to 1 Al (×2); C to 1 Al", 0.05], ["Al to 3 Al; N to 1 Al (×2); C to 1 Al", 0.11], ["Al to 4 Al; N to 1 Al; C to 1 Al; N to 2 Al", 0.32], ["Al to 4 Al; N to 1 Al; C to 1 Al; N to 2 Al", 0.4]], "structure_Å": "Al1 0.00 0.00 2.07; C2 0.30 0.47 3.98; H3 -0.66 0.42 4.54; H4 0.95 -0.29 4.44; C5 0.93 1.86 4.13; H6 1.89 1.92 3.61; H7 1.11 2.13 5.19; H8 0.28 2.65 3.71; C9 -0.09 -2.78 2.88; H10 -0.49 -2.55 3.88; H11 1.00 -2.63 2.91; H12 -0.27 -3.84 2.65; N13 -0.67 -1.89 1.83; C14 -2.17 -1.91 1.72; C15 -2.86 -1.30 2.94; H16 -2.62 -1.80 3.89; H17 -2.57 -0.24 3.03; H18 -3.95 -1.31 2.81; N19 -2.72 -3.32 1.45; C20 -3.16 -4.08 2.65; H21 -3.51 -5.08 2.33; H22 -4.01 -3.59 3.16; H23 -2.35 -4.22 3.38; Al(s) -0.85 1.61 0.11; Al(s) 1.60 0.13 0.04; Al(s) -0.03 -2.19 -0.02; Al(s) -2.44 -0.70 0.00; Al(s) -4.02 -3.06 -0.04; Al(s) -1.76 -4.47 0.02"}, "run_times": ["a search for a fragment's poses with the learned potential PET-MAD (107 atoms): 1,169 s on 16 vCPUs (AMD EPYC).", "relaxations with a learned potential, and not DFT (107 atoms): 33 s on one shared H100.", "rev-vdW-DF2 relaxation of a slab, 7 runs (84 to 107 atoms): 53 to 254 s each on 16 vCPUs (AMD EPYC, Intel Xeon).", "rev-vdW-DF2 single point on a slab, with a search for lower electronic states, 4 runs (84 to 107 atoms): 37 to 331 s each on 16 vCPUs (AMD EPYC, Intel Xeon).", "r²SCAN+rVV10 single point on a slab, with a search for lower electronic states, 2 runs (84 to 107 atoms): 130 to 397 s each on 16 vCPUs (AMD EPYC, Intel Xeon).", "optB88-vdW single point on a slab, with a search for lower electronic states, 2 runs (84 to 107 atoms): 73 to 159 s each on 16 vCPUs (Intel Xeon).", "RPBE single point on a slab, with a search for lower electronic states, 2 runs (84 to 107 atoms): 44 to 52 s each on 16 vCPUs (AMD EPYC, Intel Xeon).", "rev-vdW-DF2 force constants of an adsorbate by finite differences in the DFT code, 4 runs (107 atoms): 425 to 1,387 s each on 16 vCPUs (AMD EPYC, Intel Xeon)."]}